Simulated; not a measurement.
{"fragment": "H", "formula": "H", "covered_by": "Si*, 10 in the cell, or 9.9 a nm²", "face": "Rh(111)", "about": "Part of a network of reactions for the thermal atomic layer deposition of Rh on itself. The slab was cut from the crystal at rev-vdW-DF2's lattice (a = 3.811 Å), and is 6.6 Å thick, with its lowest 50% of atoms held. In rev-vdW-DF2's tests of this slab with Cl, CO and an adatom, a finer k-mesh than the energies' moved an energy of adsorption by up to 0.01 eV (0.6%), a wider cell (where the site was the same) by 0.04 eV (2.1%), and more held layers by 0.06 eV (3.0%), where the percentages are of those energies' mean size. The clean slab has no moment in rev-vdW-DF2, but r²SCAN+rVV10 has a magnetic state that is 3 meV an atom lower, which isn't used.", "method": "Plane-wave PAW DFT in our DFT code. rev-vdW-DF2 made the structures and vibrations, from starts that learned potentials proposed, and r²SCAN+rVV10, optB88-vdW and RPBE are single points on those structures. optB88-vdW is close kin to rev-vdW-DF2, so their agreement shows little. RPBE has no dispersion, so it binds large fragments too weakly, to the slab and to each other. A star marks what is adsorbed. Energies are electronic, with no zero-point energy unless they say so. PET-MAD ran with D3 dispersion. The slab is Rh64, with its lowest 32 atoms held, in a cell of 1.01 nm² by 22.5 Å, with a dipole correction. Its k-mesh is 2×2 shifted for structures and 3×3 shifted for energies, which are extrapolated from a Gaussian smearing of 0.2 eV. Each energy had a search for lower electronic states. rev-vdW-DF2's also tested for a magnet, and the other methods have spin only where it found one. In a bond or a structure the slab's atoms are marked (s) and the layer's (l), and z is from the slab's highest atom under the layer alone. Atoms count as bonded within 1.22 times the sum of their covalent radii plus 0.1 Å, and hollows of different stacking aren't told apart. Wavenumbers are with the slab held still, so by the reduced mass the stretch of a bond to one of its atoms is too low, by up to about half where that atom is much the lighter. The layer is held still too, so the stretch of a heavy atom's bond to one of its light atoms can be several times too low. The layer serves as the surface. Its atoms stay near their places in the lowest arrangement found in which all touch the slab, and none of the slab's moves by over about 1.8 Å. Each energy is taken against that layer alone. Whatever the equation names is added to the whole layer. Whether such a layer would form, or last at a process's temperature, isn't tested here.", "the_layer_alone_in_rev-vdW-DF2": {"copies_by_their_bonds": {"Si to 3 Rh": 10}, "contacts_of_bonding_length_between_copies": {"Si–Si": 10}}, "known_errors": ["Against 9 binding energies of H, O and small molecules on Ru, Rh and Ir, derived from measurements, the mean absolute error was 0.33 eV (29% of the mean size) in rev-vdW-DF2, 0.49 (43%) in r²SCAN+rVV10, 0.33 (29%) in optB88-vdW and 0.29 (25%) in RPBE. In rev-vdW-DF2, all of them were too strong. RPBE's error is mostly that of NH₃ and two alkanes, which it binds too weakly or not at all. In rev-vdW-DF2, 7 differences between them of over 0.2 eV (0.61 on average) were 25% off, and 100% had the right sign. So rev-vdW-DF2 missed our pass mark (0.2 eV and 25%, with differences under 50% off and 85% right in sign). Trends between faces are barely tested. No measured case had a halogen, a precursor or a large ligand, or was on Mo or a compound.", "That check is of clean faces. Among spectators only two values were checked, water's binding among O on Ru and CO's barrier to burning among O on Rh (with 0.44 of a layer, against the measured 0.5), and the mean absolute error was 0.18 eV (20% of the mean size) in rev-vdW-DF2, 0.33 (37%) in r²SCAN+rVV10, 0.18 (21%) in optB88-vdW and 0.27 (30%) in RPBE. These are too few for a pass.", "A lower arrangement may exist. A fragment that is no step's reactant has seldom had such a start.", "Of 161 random states and tops on covered faces, a search twice as long from another seed found one lower by over 0.1 eV for 29 (18%), by 1.12 eV at most, and only a higher one for 25. It found one for 1 of the 2 that had none.", "In 14 random cases with no spin in the narrower cells, VASP's r²SCAN+rVV10 gave the saddles' heights over their two ends within 0.008 eV of this program's on average (1.0% of their mean size), and 0.04 eV at worst."], "search": "The learned potential PET-MAD relaxed 32 starts. Another learned potential relaxed the lowest again, with more starts. DFT relaxed 4 of the proposed structures.", "reaction": "0.5 H2(g) → H*", "its_energy_eV": {"covered": {"rev-vdW-DF2": -0.48, "r²SCAN+rVV10": -0.65, "optB88-vdW": -0.46, "RPBE": -0.39, "range": "0.26 eV, 53% of their mean size (0.19 eV without RPBE)", "signs": "agree"}, "clean": {"rev-vdW-DF2": -0.52, "r²SCAN+rVV10": -0.64, "optB88-vdW": -0.46, "RPBE": -0.37}}, "rise_from_the_clean_face_eV": {"rev-vdW-DF2": 0.04, "r²SCAN+rVV10": -0.02, "optB88-vdW": 0.0, "RPBE": -0.02, "range": "0.06 eV, of values near zero (0.06 eV without RPBE)", "signs": "too near zero to tell"}, "in_rev-vdW-DF2": {"bonded": "H to 1 Si", "bonded_on_the_clean_face": "H to 3 Rh", "bonds_to_the_slab_Å": {"H1–Si(l)": [1.5]}, "bader_charge_e": -0.62, "work_function_eV": {"the_layer_alone": 5.16, "with_it": 5.06}, "wavenumbers_cm-1": "513 531 2078", "structure_Å": "H1 0.00 0.00 3.21; Si(l) 0.09 0.01 1.72"}, "run_times": ["a search for a fragment's layers with the learned potential PET-MAD (84 atoms): 1,274 s on 16 vCPUs (AMD EPYC).", "anneals by molecular dynamics, and relaxations with a learned potential, and not DFT (74 atoms): 108 s on one shared H100.", "relaxations with a learned potential, and not DFT, 2 runs (74 to 75 atoms): 1 to 8 s each on one shared H100.", "rev-vdW-DF2 relaxation of a slab in our DFT code, 8 runs (74 to 75 atoms): 38 to 421 s each on 16 vCPUs (AMD EPYC, Intel Xeon).", "rev-vdW-DF2 single point on a slab in our DFT code, with a search for lower electronic states, 3 runs (74 to 75 atoms): 18 to 350 s each on 16 vCPUs (AMD EPYC, Intel Xeon).", "a search for a fragment's poses with the learned potential PET-MAD (75 atoms): 68 s on 16 vCPUs (AMD EPYC).", "r²SCAN+rVV10 single point on a slab in our DFT code, with a search for lower electronic states, 2 runs (74 to 75 atoms): 105 to 134 s each on 16 vCPUs (AMD EPYC).", "optB88-vdW single point on a slab in our DFT code, with a search for lower electronic states, 2 runs (74 to 75 atoms): 39 s each on 16 vCPUs (AMD EPYC).", "RPBE single point on a slab in our DFT code, with a search for lower electronic states, 2 runs (74 to 75 atoms): 46 to 108 s each on 16 vCPUs (AMD EPYC, Intel Xeon).", "rev-vdW-DF2 force constants of an adsorbate by finite differences in our DFT code (75 atoms): 104 s on 16 vCPUs (AMD EPYC)."]}